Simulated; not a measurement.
{"formula": "Bi", "space_group": "R-3m", "property": "optical response and colour of a metal", "method": {"name": "r²SCAN+rVV10", "program": "dft", "known_error": "In our tests on 21 metals, its reflectance near 633 nm missed the measured one by 4 percentage points in the median, but by 19 to 28 in copper, TiN and AuAl₂, and in an earlier test by 38 in VN."}, "notes": ["The spectrum is that of independent particles, without local fields or spin–orbit coupling. The free electrons' damping isn't calculated, but taken as 0.1 eV. The transitions between bands are smeared by 0.1 eV, and their lifetimes, which would smooth peaks and dips, are left out.", "A reflectance is a flat surface's at normal incidence, and the colour is that of its mirror reflection in daylight. They and ε are means over polarisations. The film is free-standing and has that mean ε, and the sunlight is AM1.5G. The sphere is far smaller than the wavelength, and a value for a range is a mean over photon energy.", "Local fields would change ε most for light polarised perpendicular to its layers.", "The lowest plasmon is taken as the first energy at which ε₁ rises through zero with an ε₂ under 2, or under 5 if that zero is sharp. The strongest peak of energy loss can lie far higher. Over 8 eV ε₁ often grazes zero, so the plasmon can be many eV wide, and another zero could have counted. Its energy hasn't been tested against measurement."], "structure": {"cell": {"a": 4.52, "c": 12.04}, "sites": [["Bi", "6c", 0, 0, 0.2337]], "relaxed_in": "r²SCAN+rVV10", "starting_structure": "a measured one from the Crystallography Open Database"}, "values": {"unscreened_plasma_energy_of_free_electrons_eV": 2.12, "least_unscreened_plasma_energy_over_polarisations_eV": 1.95, "polarisation_of_plasmon_and_onset": "across c", "lowest_plasmon_eV": 13.83, "interband_onset_eV": null, "reflectance_percent": {"450 nm": 81, "550 nm": 80, "633 nm": 76, "650 nm": 75}, "permittivity_at_633_nm": {"ε1": -23, "ε2": 48}, "interband_ε2": {"0.5 eV": 86, "0.75 eV": 71, "1 eV": 67, "1.25 eV": 67, "1.5 eV": 61, "2 eV": 46, "3 eV": 7.9, "5 eV": 2.8}, "plasmonic_quality_−ε1/ε2_at_633_nm": 0.48, "colour_CIELAB": {"L*": 91, "a*": -2, "b*": -1, "C*": 2}, "sunlight_absorbed_by_an_opaque_piece_percent": 26, "daylight_through_a_10_nm_film_percent": 9, "width_of_hyperbolic_range_eV": 0.0, "absorption_of_a_small_sphere_in_water_um2_per_um3": {"400 to 700 nm": 6.8, "700 to 1350 nm": 2.0}, "mean_interband_ε2_from_800_to_2500_nm": 69}, "ground_state": {"method": "r²SCAN+rVV10", "program": "dft", "energy_above_hull_meV_per_atom": 0, "magnetic_order": "none"}, "notes_on_the_results": {"notes": ["The free electrons' plasma energy is 2.12 eV (2.2 across c and 2.0 along c). The plasmon is given for light polarised across c, where the crystal conducts best. That polarisation's ε₁ first rises through zero at 0.13 eV, but with an ε₂ of 202 that is too damped to count as a plasmon. The lowest zero that is sharp, or has little loss, is the plasmon at 13.83 eV.", "Up to 8 eV, the mean ε₂ of the transitions between bands has local peaks of 86 at 0.5 eV, 5.6 at 5.6 eV and 4.4 at 7.0 eV. For light polarised across c, the ε₂ of the transitions between bands is already over 1 at 0.3 eV, the lowest energy that is looked at, so no onset is given. A clear window, in which it stays under 1 just above the plasmon, is looked for only where the plasmon lies under 5 eV.", "At 633 nm, depending on the polarisation, it reflects 78% across c and 73% along c, a contrast of 6 points by the unrounded values.", "Between 0.5 and 5 eV, a small sphere of it in water absorbs with its most prominent peak at 4.64 eV, where its cross-section for each volume is 190 μm² per μm³ and ε is −3.7 + 2.4i for the polarisation that absorbs most. The sphere's plasmon needs ε₁ near −3.5 and a small ε₂.", "From 1.23 eV to 1.88 eV, ε₁ is negative for one polarisation and positive for another, and that is the widest of several such stretches. But to count as hyperbolic it has to be larger in size than ε₂ in both, and no such range is 0.05 eV wide. Within that stretch it comes nearest at 1.65 eV, where ε is −22 + 57i across c and 22 + 57i along c."]}, "run_times": {"this_property": ["r²SCAN+rVV10 single point with independent-particle optics (2 atoms, 1,024 k-points, 20 empty bands): 3.1 min on 4 vCPUs (AMD EPYC)."]}}